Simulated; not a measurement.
{"formula": "SbF4", "space_group": "P2_1/c", "property": "electronic permittivity and Born charges", "method": {"name": "HSE06 perturbation theory, with the ions held, on the structure from r²SCAN+rVV10", "program": "dft", "known_error": "In our tests of HSE06 on 19 crystals without moments, the electronic permittivity was typically 2% from the measured one, and at worst 35% too low."}, "notes": ["The indices and the reflectance, at normal incidence, hold well below the gap and above the vibrations, and the polarisability is by Clausius and Mossotti's relation. A single permittivity is a mean over directions, and the single index and the reflectance follow from the mean electronic permittivity. The principal indices are listed lowest first, and the birefringence is their spread.", "Tensors have x along a and y in the plane of a and b, and a Born tensor is that of the atom at its site's listed position, with a row for each direction of the field. An element's sites are numbered in the structure's order.", "The structure's stability wasn't tested in HSE06.", "The values leave out spin–orbit coupling.", "The remaining notes are on the crystal's structure and ground state.", "The gap of a halide in r²SCAN+rVV10 is typically 25 to 35% too narrow, by our tests."], "values": {"electronic_permittivity": 2.35, "refractive_index": 1.53, "principal_refractive_indices": [1.486, 1.546, 1.564], "birefringence": 0.078, "reflectance_below_the_gap": 0.044, "electronic_polarisability_Å3_per_formula_unit": 5.59, "electronic_permittivity_tensor": [[2.24, 0, -0.08], [0, 2.39, 0], [-0.08, 0, 2.42]], "born_charges_e": [{"site": "Sb1", "mean": 4.26, "tensor": [[3.49, 0.24, -0.53], [0.28, 4.52, -0.39], [-0.58, -0.41, 4.78]]}, {"site": "Sb2", "mean": 4.44, "tensor": [[4.06, -0.14, -0.24], [-0.27, 4.46, -0.18], [-0.5, -0.17, 4.79]]}, {"site": "Sb3", "mean": 4.38, "tensor": [[4.32, 0.02, -0.05], [0.19, 4.69, -0.07], [0.14, -0.13, 4.13]]}, {"site": "Sb4", "mean": 3.89, "tensor": [[3.56, -0.2, -0.28], [-0.55, 3.84, 0.03], [-0.2, 0.22, 4.28]]}, {"site": "F1", "mean": -1.12, "tensor": [[-0.64, 0.08, -0.04], [0.23, -1.59, 0.69], [-0.16, 0.7, -1.14]]}, {"site": "F2", "mean": -0.96, "tensor": [[-1.38, 0.06, 0.41], [0.13, -0.71, -0.05], [0.33, -0.01, -0.79]]}, {"site": "F3", "mean": -0.85, "tensor": [[-0.75, 0.2, -0.09], [0.18, -1.02, 0.17], [-0.06, 0.18, -0.77]]}, {"site": "F4", "mean": -1.22, "tensor": [[-1.17, 0.16, 0.75], [0.18, -0.68, -0.26], [0.98, -0.31, -1.79]]}, {"site": "F5", "mean": -1.4, "tensor": [[-1.38, 0.9, 0.41], [1.3, -1.86, -0.66], [0.81, -0.91, -0.96]]}, {"site": "F6", "mean": -1.2, "tensor": [[-0.7, -0.27, -0.13], [-0.54, -2.14, -0.53], [-0.18, -0.39, -0.75]]}, {"site": "F7", "mean": -1.38, "tensor": [[-0.54, -0.01, -0.05], [0.11, -0.57, 0.43], [-0.63, 0.36, -3.04]]}, {"site": "F8", "mean": -0.98, "tensor": [[-0.8, 0.19, -0.28], [0.19, -0.99, 0.45], [-0.28, 0.38, -1.13]]}, {"site": "F9", "mean": -1.05, "tensor": [[-1.27, 0.71, 0], [0.94, -1.29, 0.04], [0.09, -0.04, -0.59]]}, {"site": "F10", "mean": -0.86, "tensor": [[-1.35, -0.05, -0.24], [-0.06, -0.54, 0.05], [-0.19, 0.06, -0.68]]}, {"site": "F11", "mean": -1.09, "tensor": [[-0.89, 0.01, 0.43], [0.05, -0.62, 0.02], [0.59, 0.1, -1.74]]}, {"site": "F12", "mean": -1.11, "tensor": [[-0.7, -0.22, 0.17], [-0.14, -1.39, 0.74], [0.05, 0.73, -1.25]]}, {"site": "F13", "mean": -0.98, "tensor": [[-0.62, 0.06, 0.02], [-0.05, -1.49, -0.36], [0.01, -0.34, -0.82]]}, {"site": "F14", "mean": -0.88, "tensor": [[-0.84, 0.24, -0.19], [0.2, -1.03, 0.23], [-0.15, 0.19, -0.76]]}, {"site": "F15", "mean": -0.99, "tensor": [[-1.05, -0.33, -0.39], [-0.45, -0.92, -0.37], [-0.34, -0.28, -1.01]]}, {"site": "F16", "mean": -0.92, "tensor": [[-1.33, 0.16, 0.32], [0.02, -0.67, -0.03], [0.27, -0.07, -0.76]]}]}, "structure": {"cell": {"a": 9.214, "b": 11.864, "c": 11.575, "beta": 107.39}, "sites": [["Sb", "4e", 0.1013, 0.1522, 0.3493], ["Sb", "4e", 0.2558, 0.0737, 0.0575], ["Sb", "4e", 0.2773, 0.6628, 0.9589], ["Sb", "4e", 0.304, 0.0956, 0.7087], ["F", "4e", 0.1075, 0.1744, 0.9558], ["F", "4e", 0.1297, 0.6922, 0.0376], ["F", "4e", 0.142, 0.5515, 0.4878], ["F", "4e", 0.1437, 0.0789, 0.174], ["F", "4e", 0.1477, 0.2015, 0.742], ["F", "4e", 0.1469, 0.5391, 0.8735], ["F", "4e", 0.1526, 0.1101, 0.5417], ["F", "4e", 0.1748, 0.7546, 0.8272], ["F", "4e", 0.173, 0.5219, 0.2307], ["F", "4e", 0.3167, 0.158, 0.3991], ["F", "4e", 0.3585, 0.0757, 0.9376], ["F", "4e", 0.3654, 0.5564, 0.0863], ["F", "4e", 0.3599, 0.2058, 0.1292], ["F", "4e", 0.4006, 0.7208, 0.5431], ["F", "4e", 0.4095, 0.5108, 0.6644], ["F", "4e", 0.4192, 0.6188, 0.8807]], "relaxed_in": "r²SCAN+rVV10", "starting_structure": "a measured one from the Crystallography Open Database"}, "ground_state": {"method": "r²SCAN+rVV10", "program": "dft", "energy_above_hull_meV_per_atom": 0, "magnetic_order": "none"}, "run_times": {"this_property": ["HSE06 single point (80 atoms, 4 k-points): 62 s on 16 vCPUs (Intel Xeon).", "HSE06 DFPT permittivity and Born charges with their ground state (80 atoms, 4 k-points, further k-points of its own for the field's response): 12 min on 32 vCPUs (Intel Xeon).", "Together these used 6.5 vCPU-hours."]}}